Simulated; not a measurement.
{"formula": "LiInSe2", "space_group": "Pna2_1", "property": "point defect", "of": {"defect": "Ni on Li's site"}, "method": {"name": "DD-RSH-CAM supercell at one k-point, with the atoms held where r²SCAN+rVV10 left them after a search in PBEsol, and corrected for its size", "program": "VASP 6.6.1, with our DFT code for the band gap and the permittivities, and pydefect 0.10.1 for the correction", "known_error": "Only four levels of V to Ni in semiconductors were checked, which were 0.5 eV from measured ones on average and up to 1.2."}, "notes": ["Charges from +3 to −1 were calculated, in a supercell of 48 atoms whose images lie 9.9 Å apart. There, at one mean-value k-point, away from Γ, VASP relaxed 24 defect structures with PBEsol, and then, with r²SCAN+rVV10, the best at each charge that the defect held. A relaxation stops, often at its first step in the second functional, once it is predicted to gain under 4 meV more in the first or 8 meV in the second, and that gain is counted. One that runs out of steps may have up to 50 meV left. The size correction (after Kumagai and Oba) uses a static permittivity of 7.5 to 8.4 by axis.", "Where Ni has a partly filled d or f shell, its levels are less sure, since its structures and spins come from semilocal functionals, and a hybrid too can misplace such a shell.", "Only the nearest neighbours are listed, so longer bonds may be left out.", "The remaining notes are on the crystal's structure and ground state.", "The gap in r²SCAN+rVV10 is typically 20 to 30% too narrow, by our tests."], "caution": "Some of these results are doubtful; see the notes after them.", "structure": {"cell": {"a": 7.22, "b": 8.419, "c": 6.824}, "sites": [["Li", "4a", 0.0872, 0.1233, 0], ["In", "4a", 0.0802, 0.6257, 0.0019], ["Se", "4a", 0.0811, 0.6307, 0.3823], ["Se", "4a", 0.0824, 0.121, 0.3722]], "relaxed_in": "r²SCAN+rVV10", "starting_structure": "a calculated one from the Materials Project"}, "values": {"host_band_gap_eV": 3.31, "stable_charges": [1, 0], "transition_levels": [{"charges": "+1/0", "above_valence_band_eV": 3.05, "below_conduction_band_eV": 0.26}]}, "ground_state": {"method": "r²SCAN+rVV10", "program": "our DFT code", "energy_above_hull_meV_per_atom": 0, "magnetic_order": "none"}, "notes_on_the_results": {"notes": ["VASP then ran DD-RSH-CAM on five of the defect's structures and on the perfect cell, with the atoms held. Those are the states that were stable in r²SCAN or might become so, with any other spin that lay lowest in PBEsol but that neither of the two could hold, and the hybrid hasn't tested any other charge. The valence-band top is the perfect cell's highest level, moved by r²SCAN's step from its k-point to the true top, and the gap of 3.3 eV is DD-RSH-CAM's by our DFT code. DD-RSH-CAM's share of exact exchange falls from 100% at short range to 19% at long range, which is the inverse of the crystal's electronic permittivity, and is half way between at 0.4 Å.", "As the Fermi level rises through the gap, the defect's charge goes from +1 to 0. (+1/0) lies 3.05 eV above the valence-band top and 0.26 eV below the conduction-band bottom. No negative state was found to be stable in the gap.", "Counting from the valence-band top, the study from r²SCAN+rVV10's energies, in HSE06's gap of 2.7 eV, has (+1/0) at 1.44 eV; (0/−1) at 2.62 eV. That puts (+1/0) 1.21 eV and (0/−1) 0.03 eV below HSE06's conduction-band bottom.", "At a charge of +1, with two unpaired electrons and 97% of the atoms' spin on one Ni, it has 4 Se at 2.42 Å, where Li had 4 Se at 2.54 Å. At a charge of 0, with one unpaired electron and 99% of the atoms' spin on one Ni, it has 4 Se at 2.38 to 2.41 Å, where Li had 4 Se at 2.54 Å.", "In DD-RSH-CAM some of the charge is in a band at a charge of +3 and +2, so those are left out.", "At a charge of 0, DD-RSH-CAM leaves a force of 0.8 eV/Å, net of any in the perfect cell, on an atom, so that state might gain up to some tenths of an eV by relaxing.", "Another form of this crystal is 1 meV per atom lower, so this one may be unstable to a distortion that this supercell can't hold."]}, "run_times": {"this_property": ["Our DFT code, r²SCAN DFPT permittivity and Born charges with their ground state (16 atoms, 36 k-points, further k-points of its own for the field's response): 3.3 min on 4 vCPUs (Intel Xeon 6975P-C).", "Our DFT code, RPA@r²SCAN dielectric matrix at one q-point with its ground state (16 atoms, 2 k-points, 1,730 empty bands, 150 eV screening cutoff): 1.9 min on 16 vCPUs (Intel Xeon).", "Our DFT code, DD-RSH-CAM single point (16 atoms, 36 k-points): 3.1 min on 16 vCPUs (Intel Xeon).", "Our DFT code, r²SCAN single point, 2 runs (16 atoms): 13 s (24 k-points) and 29 s (96 k-points) on 4 vCPUs (Intel Xeon 6975P-C).", "Our DFT code, r²SCAN single point with band energies, 3 runs (16 atoms): from 15 s (24 k-points, bands at 4 k-points) to 53 s (54 k-points, bands at 4 k-points) on 4 vCPUs (Intel Xeon), summing to 2.0 min.", "Our DFT code, HSE06 single point (16 atoms, 36 k-points): 1.8 min on 16 vCPUs (AMD EPYC).", "Our DFT code, r²SCAN DFPT Γ-point phonons, permittivity and Born charges with their ground state (16 atoms, 36 k-points, further k-points of its own for the field's response): 73 s on 16 vCPUs (AMD EPYC).", "pydefect, finite-size charge corrections, 30 runs: 2 to 4 s each on 4 vCPUs, summing to 68 s.", "Its runs, timed or not, include those on the perfect crystal, and the semilocal search for the defect's structures."]}}